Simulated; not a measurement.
{"formula": "Zr4Re2N", "space_group": "Fd-3m", "property": "Bader charges", "method": {"name": "r²SCAN, with Bader's analysis of the density", "program": "our DFT code", "known_error": "In our tests on over 100 crystals, our DFT code's and VASP's mean charges of an element differed by 0.01 e in the median, and by about 0.3 e at most, in perchlorates, where our DFT code's match a calculation with all the electrons."}, "notes": ["Sites are numbered by element in the order of the structure's list, and are given only where an element's atoms differ by 0.05 e or more.", "A Bader charge is not an oxidation state: in a salt it's usually smaller, and in an alloy it also counts how the atoms share the space.", "Our own script averages the atoms' charges, and gives any maximum of the density on a bond between two like atoms of a non-metal or metalloid to those atoms.", "Electrons between the atoms, as in an electride, count as an atom's unless the density has a maximum there.", "The values leave out spin–orbit coupling."], "values": {"mean_charges_e": {"Zr": 1.42, "Re": -1.9, "N": -1.88}, "charges_of_unlike_sites_e": {"Zr1": 1.09, "Zr2": 1.53}, "mean_basin_volumes_Å3": {"Zr": 14.2, "Re": 25.3, "N": 12.6}}, "structure": {"origin_choice": 2, "cell": {"a": 12.42}, "sites": [["Zr", "16c", 0, 0, 0], ["Zr", "48f", 0.4396, 0.125, 0.125], ["Re", "32e", 0.2078, 0.2078, 0.2078], ["N", "16d", 0.5, 0.5, 0.5]], "relaxed_in": "r²SCAN", "starting_structure": "a calculated one from the Materials Project"}, "ground_state": {"method": "r²SCAN", "program": "our DFT code", "energy_above_hull_meV_per_atom": 68, "magnetic_order": "none"}, "run_times": {"this_property": ["Our DFT code, r²SCAN single point with Bader charges (28 atoms, 6×6×6 k-mesh): 19 s on 16 vCPUs (Intel Xeon)."]}}